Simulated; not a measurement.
{"formula": "SrLaNpO6", "space_group": "P-31c", "property": "refractive index and optical absorption", "method": {"name": "r²SCAN by independent particles, moved to HSE06's gap, without excitons, local fields, phonons or spin–orbit coupling", "program": "dft", "known_error": "In our tests on 54 crystals with direct gaps over 1.2 eV, it missed the refractive index measured below the gap by 3% on average, while Abbe numbers were about a quarter too high, and absorption near the edge was often only half the measured."}, "notes": ["The onsets share the error of HSE06's gap. In our three tests on gaps that end in an empty f level, HSE06 without spin–orbit coupling lay 0 to 1.1 eV above the measured optical gap.", "The remaining notes are on the crystal's structure and ground state.", "Where empty 5f levels set the gap, that in r²SCAN can be far narrower than a hybrid functional's, and we haven't tested it against measurement.", "With spin–orbit coupling a gap in r²SCAN is usually too narrow, so it needn't be nearer the real one than the gap without."], "caution": "Some of these results are doubtful; see the notes after them.", "values": {"refractive_index_at_long_wavelengths": 2.06, "electronic_permittivity": 4.25, "refractive_index_at_589_nm": 2.13, "refractive_index_at_589_nm_by_polarisation": {"across c": 2.17, "along c": 2.07}, "birefringence_at_long_wavelengths": 0.094, "birefringence_at_589_nm": 0.1, "abbe_number": 18, "onset_of_direct_absorption_at_1_per_μm_eV": 3.42, "onset_above_band_gap_eV": 0.42, "onset_of_direct_absorption_at_10_per_μm_eV": 4.17, "direct_absorption_at_589_nm_per_μm": 0, "efficiency_of_an_ideal_solar_cell_0.5_μm_thick_by_direct_absorption_percent": 1.9}, "structure": {"cell": {"a": 6.005, "c": 9.412}, "sites": [["Sr", "2c", "1/3", "2/3", 0.25], ["La", "2b", 0, 0, 0], ["Np", "2d", "2/3", "1/3", 0.25], ["O", "12i", 0.0578, 0.3786, 0.6333]], "relaxed_in": "r²SCAN", "starting_structure": "a calculated one from the Alexandria database"}, "ground_state": {"method": "r²SCAN", "program": "dft", "energy_above_hull_meV_per_atom": 129, "magnetic_order": "none"}, "notes_on_the_results": {"notes": ["Every transition is moved up by 1.67 eV, which makes the least direct gap 3.01 eV, as in HSE06. That is also its band gap, to within 0.02 eV.", "The transition across r²SCAN's least direct gap, at Γ, is forbidden or nearly so: its Kane energy 2|p|²/m is under 0.01 eV. No transition at that point up to 3.0 eV higher has a mean Kane energy of 1 eV.", "Direct absorption that is under 1 per μm, but can still matter in a thick piece, begins at the least direct gap of 3.01 eV.", "Some polarisation reaches 1 per μm at 3.33 eV, and at 3.43 eV all of them do, a spread of 0.09 eV. By axis, it is first reached at 3.43 eV across c and 3.33 eV along c. In between, the strongest absorption falls back to 1.0 per μm, at 3.40 eV.", "Up to 10 eV, the mean ε₂, smoothed by 0.1 eV, has peaks of 6.2 at 4.6 eV, 3.2 at 6.1 eV, 7.3 at 7.3 eV and 5.0 at 8.7 eV.", "Sunlight (AM1.5G) offers 1.9 mA/cm² above the band gap of 3.00 eV, of which a film 500 nm thick on a mirror, with no reflection at its front, absorbs 0.8. With only the radiative loss of a perfect absorber with that gap, a film's efficiency would be 1.9%. That is as uncertain as the absorption near the edge.", "The shift exceeds the gap that it corrects, so the strength of the absorption near the edge is uncertain. With an empty 5f shell, the real absorption can begin far under HSE06's gap. UO₃'s begins about 1 eV under it (Wei et al., Chem. Sci. 16, 6744, 2025), and uranyl salts absorb from 2.5 eV (Skrodzki et al., Sci. Rep. 8, 11629, 2018), though our HSE06 gives UO₂F₂ a gap of 5.0 eV. If p, d or f levels of Np form a band edge, spin–orbit coupling mixes them, which can brighten a weak or forbidden transition, though not one that parity forbids, and can shrink the spread between polarisations. r²SCAN misplaces the f levels of La and Np, so the transitions from or to them are unreliable.", "Spin–orbit coupling, which is left out, narrows the least direct gap by 0.33 eV, and may move the onsets by as much. The Abbe number would be lower, with the edge so near to blue light. A solar cell's efficiency could be far from this one."]}, "run_times": {"this_property": ["HSE06 single point with band energies (18 atoms, 75 k-points, bands at 4 k-points): 2.8 min on 16 vCPUs (Intel Xeon).", "r²SCAN single point with independent-particle optics, 2 runs (18 atoms, 75 k-points): 40 s (1 k-point for the optics, 83 empty bands) and 13 min (119 empty bands, k·p interpolation between the k-points) on 4 vCPUs (Intel Xeon).", "Together these used 1.7 vCPU-hours."]}}